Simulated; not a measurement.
{"material": "amorphous Ge₂₄Te₄₀Se₃₆", "nominal_atomic_percent": {"Ge": 24.0, "Se": 36.0, "Te": 40.0}, "how_its_cells_were_made": "A learned potential (a NEP) cooled 6 melts of about 100 atoms (starting temperature 1200 K) at 0.7 K/ps, under 0.3 GPa, and another, PET-MAD, annealed them. VASP, in r²SCAN+rVV10 without spin, then relaxed each glass's atoms and volume at 0 K. The melts were cooled under a load, which was chosen to bring six trial glasses near their measured densities. So fast a quench leaves more disorder than a real glass has, and the composition may really crystallise or unmix.", "cell": "Number 2 of 6. One cell's values scatter about the glass's.", "atoms_in_the_cell": {"Ge": 24, "Se": 36, "Te": 40}, "structure": {"method": "A learned potential's quench, last relaxed in r²SCAN+rVV10 by our DFT code.", "cubic_cell_side_angstrom": 15.011, "positions_angstrom": {"Ge": [[11.72, 9.86, 7.1], [10.5, 12.49, 9.27], [7.34, 11.32, 13.93], [14.68, 12.32, 13.03], [13.04, 5.51, 9.41], [13.2, 10.33, 10.48], [10.87, 5.83, 0.72], [6.87, 10.45, 5.08], [14.18, 10.96, 4.56], [4.96, 6.51, 14.37], [6.78, 4.68, 12.46], [0.85, 7.82, 3.19], [10.07, 3.51, 13.8], [9.83, 4.04, 8.62], [8.69, 6.85, 5.87], [14.56, 6.91, 1.29], [4.81, 9.92, 13.2], [1.35, 5.2, 8.15], [10.83, 11.54, 12.77], [12.5, 2.08, 8.17], [5.08, 13.32, 12.03], [15.0, 10.25, 1.01], [2.84, 5.12, 1.93], [9.66, 8.3, 3.18]], "Se": [[11.37, 9.46, 11.75], [9.42, 12.84, 11.38], [0.97, 12.49, 4.56], [8.42, 6.31, 3.55], [10.34, 8.14, 0.92], [13.45, 8.98, 8.55], [4.66, 6.63, 1.71], [6.68, 13.59, 13.8], [8.05, 4.99, 7.12], [6.86, 10.08, 11.97], [5.79, 10.2, 0.36], [1.94, 5.86, 3.99], [3.46, 8.0, 13.17], [0.94, 12.19, 0.03], [14.21, 5.78, 7.35], [9.74, 10.42, 8.3], [3.05, 6.63, 7.28], [3.4, 11.67, 12.44], [11.3, 3.34, 6.62], [8.29, 2.84, 12.39], [13.14, 10.64, 2.45], [14.04, 8.53, 14.65], [6.25, 5.34, 10.22], [0.15, 10.31, 11.8], [4.14, 0.51, 11.91], [11.02, 5.67, 13.35], [9.53, 11.26, 14.75], [1.54, 2.92, 7.69], [11.6, 1.77, 13.34], [10.86, 6.3, 9.12], [9.49, 3.92, 1.08], [2.02, 9.5, 2.0], [11.01, 0.82, 9.53], [12.28, 11.76, 5.81], [13.3, 3.26, 10.08], [12.54, 12.53, 14.05]], "Te": [[7.49, 6.73, 13.84], [7.13, 1.61, 7.65], [1.89, 11.88, 8.14], [6.83, 8.45, 6.71], [13.7, 3.16, 13.82], [14.03, 0.17, 7.27], [7.15, 0.48, 10.14], [13.02, 12.8, 9.8], [7.47, 12.63, 6.44], [4.23, 10.33, 8.24], [14.26, 6.77, 11.32], [14.62, 14.38, 3.42], [12.52, 1.82, 2.55], [11.22, 7.72, 5.52], [6.11, 2.83, 1.83], [12.79, 5.4, 2.4], [3.42, 2.57, 2.27], [15.0, 8.68, 5.48], [10.01, 14.42, 7.63], [6.11, 14.48, 4.85], [9.31, 1.63, 4.24], [6.15, 12.92, 9.71], [1.64, 5.35, 10.77], [11.17, 14.4, 2.62], [4.41, 2.5, 7.54], [3.27, 8.05, 9.44], [0.38, 1.45, 5.26], [8.65, 0.36, 1.85], [14.63, 1.48, 0.8], [3.15, 0.08, 5.36], [5.56, 12.8, 2.66], [1.2, 5.39, 14.94], [2.19, 0.38, 13.57], [4.35, 3.65, 10.08], [4.47, 10.81, 4.19], [0.18, 14.6, 11.89], [8.56, 10.63, 3.1], [3.01, 14.35, 8.01], [7.06, 3.4, 4.4], [4.48, 4.09, 13.56]]}}, "density": {"method": "The volume that VASP's r²SCAN+rVV10 gave after the learned potential's quench.", "known_error": "It was about 4% under the measured density in 32 chalcogenide glasses and films.", "g_per_cm3": 4.76}, "thermal_conductivity": {"method": "Calculated by the harmonic theory of Allen and Feldman, in r²SCAN+rVV10 without spin, by our plane-wave PAW DFT code. That relaxed the cell's atoms again at its volume, to 0.003 eV/Å, and found its force constants by perturbation theory, at 300 eV and Γ. They were interpolated to 4×4×4 wavevectors, with the long-ranged forces of the Born charges. A mode's diffusivity sums its couplings to the others by the heat flux, and we gave that sum's delta function a Gaussian's standard deviation of 0.32 meV, which is four spacings of the lower half of the modes. The modes have Bose–Einstein statistics, and the structure is frozen at every temperature. Anharmonicity, the long free paths of sound waves, any electrons' heat and a film's interfaces are left out.", "known_error": "It usually reads low, and it failed its check on changes. For about 35 chalcogenide glasses and films at room temperature, it gave a median of about 0.75 of the measured value, and 0.6 to 1.15 for eight in ten. Most bulk selenides read about 0.7, as did Ge₂Sb₂Te₅, the best-measured film, while one laboratory's films and two Te-rich glasses mostly read high. It followed the changes among bulk Ge–Ga–Se glasses, but among like tellurides it did worse than assuming none. Other temperatures are unchecked, and many such glasses soften or crystallise below 600 K.", "at_300_k_w_per_m_k": 0.114, "along_x_y_and_z_at_300_k_w_per_m_k": [0.126, 0.117, 0.0994], "by_temperature_w_per_m_k": {"100 K": 0.106, "150 K": 0.111, "200 K": 0.113, "250 K": 0.114, "300 K": 0.114, "400 K": 0.115, "500 K": 0.115, "600 K": 0.115}}, "dielectric_response": {"method": "Perturbation theory in r²SCAN+rVV10 by our DFT code, on one shifted k-point, with the ions' part from the harmonic modes at Γ. One soft mode can dominate that part in a cell.", "known_error": "These weren't checked against measurements, and defect levels in a quenched cell's gap can inflate them. In 99 chalcogenide cells the electronic constant was a median 6% above that of a method in VASP, and the static one 9%. In this cell, the program warned that the k-points may be too few for this response.", "electronic_dielectric_constant": 9.57, "static_dielectric_constant": 14.0, "mean_born_charges_e": {"Ge": 2.41, "Se": -1.4, "Te": -0.19}}, "run_times": ["r²SCAN+rVV10 relaxation, perturbation theory with a field and Allen–Feldman sums in our DFT code (100 atoms): 2,337 s on 16 vCPUs (AMD EPYC)."]}